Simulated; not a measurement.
{"formula": "Gd3Y13O24", "space_group": "C2", "property": "Bader charges", "method": {"name": "r²SCAN, with Bader's analysis of the density", "program": "our DFT code", "known_error": "In our tests on over 100 crystals, our DFT code's and VASP's mean charges of an element differed by 0.01 e in the median, and by about 0.3 e at most, in perchlorates, where our DFT code's match a calculation with all the electrons."}, "notes": ["A Bader charge is not an oxidation state: in a salt it's usually smaller, and in an alloy it also counts how the atoms share the space.", "Our own script averages the atoms' charges, and gives any maximum of the density on a bond between two like atoms of a non-metal or metalloid to those atoms.", "The remaining notes are on the crystal's structure and ground state.", "The gap in r²SCAN is typically 20 to 30% too narrow, by our tests.", "r²SCAN can choose the wrong magnetic order, or give one to a crystal that really has none."], "caution": "The crystal's structure or ground state is in some doubt; see the notes after the results.", "structure": {"cell": {"a": 15.044, "b": 10.648, "c": 10.641, "beta": 134.94}, "sites": [["Gd", "2a", 0, 0, 0], ["Gd", "4c", 0.2178, 0.5314, 0.968], ["Y", "2a", 0, 0.4981, 0], ["Y", "2b", 0, 0.064, 0.5], ["Y", "2b", 0, 0.5648, 0.5], ["Y", "4c", 0.0017, 0.2825, 0.253], ["Y", "4c", 0.0014, 0.7808, 0.251], ["Y", "4c", 0.2179, 0.0319, 0.4684], ["Y", "4c", 0.2495, 0.7822, 0.7164], ["Y", "4c", 0.2497, 0.281, 0.7818], ["O", "4c", 0.0979, 0.411, 0.7054], ["O", "4c", 0.0978, 0.6519, 0.99], ["O", "4c", 0.0983, 0.9116, 0.4887], ["O", "4c", 0.1, 0.1533, 0.2111], ["O", "4c", 0.1281, 0.1422, 0.7789], ["O", "4c", 0.1291, 0.9189, 0.9773], ["O", "4c", 0.1302, 0.423, 0.2818], ["O", "4c", 0.13, 0.6408, 0.4784], ["O", "4c", 0.1387, 0.3776, 0.0193], ["O", "4c", 0.1389, 0.6848, 0.7581], ["O", "4c", 0.1411, 0.1825, 0.5215], ["O", "4c", 0.1432, 0.8797, 0.2647]], "relaxed_in": "r²SCAN", "starting_structure": "a calculated one from the Materials Project"}, "values": {"mean_charges_e": {"Gd": 2.12, "Y": 2.21, "O": -1.46}, "mean_basin_volumes_Å3": {"Gd": 15.2, "Y": 13.0, "O": 16.2}}, "ground_state": {"method": "r²SCAN", "program": "our DFT code", "energy_above_hull_meV_per_atom": 1, "magnetic_order": "ferrimagnetic", "kind_of_order_is_decided_in_this_method": false}, "notes_on_the_results": {"notes": ["The remaining notes are on the crystal's structure and ground state.", "The magnetic order is undecided, since the lowest states are too close to rank with confidence."]}, "run_times": {"this_property": ["Our DFT code, r²SCAN single point with Bader charges (40 atoms, 72 k-points, spin-polarised): 2.6 min on 16 vCPUs (AMD EPYC)."]}}